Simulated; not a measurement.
{"formula": "Y8BTe4Se3", "space_group": "R-3m", "property": "relaxed structure and formation energy", "method": {"name": "r²SCAN+rVV10", "program": "dft"}, "notes": ["A learned potential took the relaxation's first steps, and DFT finished it. No distortion of lower symmetry was looked for, except any that an order of spins or orbitals brings, so the crystal may be unstable against one.", "The values with spin–orbit coupling rest on a further run, with no atom moved. All the others leave it out.", "The hull is built from a list of measured and predicted phases of these elements, in the same method. Most of those were relaxed by a learned potential and then loosely by DFT, which in a few left the potential's cell as it was.", "In our tests the cohesive energies of 22 transition metals missed by 0.4 eV per atom on average, and a compound carries its elements' errors in proportion.", "The states at the Fermi level are averaged over about 0.1 eV.", "A label such as Y1 counts that element's sites, in the structure's order.", "Our list of phases has no other structure of this formula, so none was compared."], "structure": {"cell": {"a": 8.275, "c": 20.935}, "sites": [["Y", "6c", 0, 0, 0.2598], ["Y", "18h", 0.152, 0.848, 0.0692], ["B", "3a", 0, 0, 0], ["Te", "3b", 0, 0, 0.5], ["Te", "9d", 0.5, 0, 0.5], ["Se", "9e", 0.5, 0, 0]], "relaxed_in": "r²SCAN+rVV10", "before_relaxation": {"source": "a calculated one from the Alexandria database", "space_group": "R-3m", "cell": {"a": 8.308, "c": 21.148}, "sites": [["Y", "6c", 0, 0, 0.2599], ["Y", "18h", 0.1516, 0.8484, 0.0689], ["B", "3a", 0, 0, 0], ["Te", "3b", 0, 0, 0.5], ["Te", "9d", 0.5, 0, 0.5], ["Se", "9e", 0.5, 0, 0]]}}, "values": {"formation_energy_eV_per_atom": -1.674, "energy_above_hull_meV_per_atom": 5, "cohesive_energy_eV_per_atom": 5.37, "band_gap_eV": 0.0, "states_at_fermi_level_per_eV_per_atom": 0.34, "unenhanced_sommerfeld_coefficient_mJ_per_K2_per_mol_of_atoms": 0.79, "density_g_per_cm3": 5.9, "volume_Å3_per_atom": 25.87, "magnetic_order": "none", "formation_energy_with_spin_orbit_eV_per_atom": -1.669, "band_gap_with_spin_orbit_eV": 0.0, "states_at_fermi_level_with_spin_orbit_per_eV_per_atom": 0.34, "dimensions_of_bonding": 3, "is_polar": false, "nearest_neighbours_Å": {"Y–B": 2.62, "Y–Se": 2.84, "Y–Te": 3.07}, "neighbours": {"Y1": "3 Se at 2.84 Å and 3 Te at 3.08 Å [YSe₃Te₃ octahedron, angles 84 to 93°]", "Y2": "1 B at 2.62 Å, 2 Se at 2.89 Å, 3 Te (2 at 3.07 and 1 at 3.30 Å) and 2 Y at 3.62 Å [YBSe₂Te₃ octahedron, angles 81 to 97°]", "B": "6 Y at 2.62 Å", "Te1": "6 Y at 3.30 Å", "Te2": "6 Y (4 at 3.07 and 2 at 3.08 Å)", "Se": "6 Y (2 at 2.84 and 4 at 2.89 Å)"}, "lowest_mixture_of_other_formulas": [{"formula": "Y6BTe5", "space_group": "C2/m", "share_of_atoms": 0.45, "formation_energy_eV_per_atom": -1.45, "structure_is_by_analogy": true}, {"formula": "Y6BSe5", "space_group": "C2/m", "share_of_atoms": 0.3, "formation_energy_eV_per_atom": -1.879, "structure_is_from": "Alexandria"}, {"formula": "Y2TeSe", "space_group": "P6_3/mmc", "share_of_atoms": 0.25, "formation_energy_eV_per_atom": -1.85, "structure_is_by_analogy": true}], "energy_above_that_mixture_meV_per_atom": 5}, "notes_on_the_results": {"notes": ["Through its 3 Te and 3 Se, Y1 shares edges with 12 Y, and corners with 6 Y (Y–Se/Te–Y 180°). Through its 3 Te and 2 Se, Y2 shares edges with 8 Y, and corners with 9 Y (Y–Se/Te–Y 76 to 180°). That count leaves out B.", "The formation energy is relative to hcp Y (ferromagnetic in r²SCAN+rVV10, unlike the real metal; the moments lower that metal by about 40 meV per Y atom), α-rhombohedral B, trigonal Te and trigonal Se.", "The relaxed crystal is itself among the listed phases, one from Alexandria.", "No lower state came from starting with parallel spins."], "on_the_method": {"known_error": "On compounds with a large volume per atom in our tests, it missed measured formation enthalpies by 0.06 eV per atom and volumes by 1.7% on average. Its competing phases and elements may have used any of our builds. Put on one zero, their energies agreed within 0.13 meV per atom in nine of ten, but about one magnetic run in fifty ended in another state."}}, "run_times": {"relaxation_and_ground_state": ["The learned potential PET-MAD, first guess at the structure, which DFT may not use (16 atoms): 15 s on 4 vCPUs (AMD EPYC).", "r²SCAN+rVV10 single point, 2 runs (16 atoms): 14 s (108 k-points, light settings) and 29 s (3×3×3 k-mesh, spin-polarised) on 4 vCPUs (AMD EPYC).", "r²SCAN+rVV10 single point, 3 runs (16 atoms): from 9 s (108 k-points, spin-polarised, light settings) to 22 s (8×8×8 k-mesh) on 16 vCPUs (AMD EPYC), summing to 47 s.", "r²SCAN+rVV10 relaxation (16 atoms, 98 k-points, 5 steps): 13 s on 16 vCPUs (AMD EPYC).", "r²SCAN+rVV10 single point with band energies (16 atoms, 5×5×5 k-mesh, bands at 65 k-points): 19 s on 16 vCPUs (AMD EPYC).", "r²SCAN+rVV10 single point with density of states (16 atoms, 4×4×4 k-mesh, 8×8×8 k-mesh for the density of states): 13 s on 16 vCPUs (AMD EPYC).", "r²SCAN+rVV10+SOC single point with density of states (16 atoms, 4×4×4 k-mesh, 8×8×8 k-mesh for the density of states): 41 s on 16 vCPUs (AMD EPYC).", "Together these used 39 vCPU-minutes."]}}